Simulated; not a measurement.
{"formula": "InPS4", "space_group": "I-4", "property": "relaxed structure and ground state", "method": {"name": "B3LYP", "program": "dft", "in_general": "The crystal is relaxed with density functional theory in a plane-wave PAW code, using B3LYP, a hybrid functional that was fitted to molecules, with a fifth of exact exchange, with spin. DFT starts from a learned potential's guess (PET-MAD or PET-OMat) where that lies near the starting structure, and from the starting structure too where the guess goes far. A few collinear magnetic orders are tried wherever a moment survives, and the relaxation keeps the starting symmetry unless such an order lowers it. All this is at 0 K, for perfectly ordered crystals, without zero-point energy, spin–orbit coupling, a Hubbard U or long-range dispersion forces. Here r²SCAN relaxes each crystal first and searches its magnetic orders. B3LYP then relaxes it again on a coarser k-mesh, and its energy is corrected to the usual mesh by the change that r²SCAN shows between the two. In HSE06, where we tested it, that leaves an error of about 2 meV per atom in an insulator, and up to 20 in a metal. Where both functionals give a crystal no moments and a gap of over 0.15 eV, and r²SCAN shows that the coarser mesh displaces its structure, that is corrected in the same way."}, "values": {"volume_Å3_per_atom": 27.35, "density_g_per_cm3": 2.77, "formation_energy_eV_per_atom": -0.447, "band_gap_eV": 3.72, "least_direct_gap_eV": 3.85, "magnetic_order": "none"}, "structure": {"cell": {"a": 5.943, "c": 9.294}, "sites": [["In", "2a", 0, 0, 0], ["P", "2c", 0, 0.5, 0.25], ["S", "8g", 0.1991, 0.283, 0.3676]], "relaxed_in": "B3LYP", "starting_structure": "a measured one from the Crystallography Open Database", "before_relaxation": {"space_group": "I-4", "cell": {"a": 5.623, "c": 9.058}, "sites": [["In", "2a", 0, 0, 0], ["P", "2c", 0, 0.5, 0.25], ["S", "8g", 0.1943, 0.2611, 0.3698]]}}, "measured": ["Measured at an unlisted temperature: a = 5.623 Å and c = 9.058 Å (Diehl and Carpentier, Acta Crystallographica B 34, 1097, 1978; COD 2106498). The relaxed volume is 14.6% larger. In the measured cell, the relaxed fractional coordinates put every atom within 0.13 Å of its measured place."], "notes_on_the_results": {"notes": ["Relaxed InPS₄: space group I-4, 6 atoms in the primitive cell, 27.35 Å³ per atom, 2.77 g/cm³", "Neighbours: In has 4 S at 2.52 Å [InS₄ tetrahedron, angles 104 to 122°]. P has 4 S at 2.06 Å. S has 1 P at 2.06 Å and 1 In at 2.52 Å (P–S–In 110°).", "Formation energy: −0.447 eV per atom, from tetragonal In (space group I4/mmm), black P (space group Cmce; measured enthalpies start from red P or else from white P, which lies higher) and orthorhombic S₈ (space group Fddd).", "Magnetism: no moments.", "r²SCAN had relaxed the crystal to 24.97 Å³ per atom.", "Band gap (B3LYP): 3.72 eV, indirect, from the zone-boundary point k = (0.5, 0.5, 0) to Γ. The least direct gap is 3.85 eV, at the zone-boundary point k = (0.5, 0.5, 0). On this structure r²SCAN's gap is 2.81 eV, and its least direct gap is 2.86 eV. Here k is in the reciprocal axes of the conventional cell."]}, "run_times": {"this_calculation": ["r²SCAN single point, 4 runs (6 atoms): from 4 s (32 k-points) to 7 s (245 k-points) on 4 vCPUs (AMD EPYC), summing to 25 s.", "r²SCAN relaxation (6 atoms, 4×4×4 k-mesh, 5 steps): 7 s on 4 vCPUs (AMD EPYC).", "B3LYP relaxation (6 atoms, 32 k-points, 6 steps): 12 s on 16 vCPUs (AMD EPYC).", "r²SCAN single point with band energies, 2 runs (6 atoms, 4×4×4 k-mesh): 5 s (bands at 19 k-points) and 7 s (bands at 63 k-points) on 4 vCPUs (AMD EPYC).", "B3LYP single point with band energies (6 atoms, 4×4×4 k-mesh, bands at 1 k-point): 12 s on 16 vCPUs (AMD EPYC).", "Together these used 9.3 vCPU-minutes."]}}